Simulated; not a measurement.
{"formula": "NiPdF6", "space_group": "Fm-3m", "property": "Bader charges", "method": {"name": "r²SCAN+U (U = 2.4 eV on Ni), with Bader's analysis of the density", "program": "our DFT code", "known_error": "In our tests on over 100 crystals, our DFT code's and VASP's mean charges of an element differed by 0.01 e in the median, and by about 0.3 e at most, in perchlorates, where our DFT code's match a calculation with all the electrons."}, "notes": ["A Bader charge is not an oxidation state: in a salt it's usually smaller, and in an alloy it also counts how the atoms share the space.", "Our own script averages the atoms' charges, and gives any maximum of the density on a bond between two like atoms of a non-metal or metalloid to those atoms.", "The remaining notes are on the crystal's structure and ground state.", "In our tests on five chlorides and bromides, the gap in r²SCAN with a U was up to 1.5 eV too narrow. We have tested no fluoride, whose gap may be several eV too narrow.", "r²SCAN+U can choose the wrong magnetic order, or give one to a crystal that really has none."], "caution": "The crystal's structure or ground state is in some doubt; see the notes after the results.", "values": {"mean_charges_e": {"Ni": 1.63, "Pd": 1.98, "F": -0.6}, "mean_basin_volumes_Å3": {"Ni": 8.4, "Pd": 10.4, "F": 14.7}}, "structure": {"cell": {"a": 7.767}, "sites": [["Ni", "4a", 0, 0, 0], ["Pd", "4b", 0.5, 0.5, 0.5], ["F", "24e", 0.2537, 0, 0]], "relaxed_in": "r²SCAN+U (U = 2.4 eV on Ni)", "starting_structure": "a calculated one from the Alexandria database"}, "ground_state": {"method": "r²SCAN+U", "program": "our DFT code", "energy_above_hull_meV_per_atom": 91, "magnetic_order": "antiferromagnetic"}, "notes_on_the_results": {"notes": ["The basins leave out 9% of the cell, where the density is under 0.001 electrons per bohr³.", "The remaining notes are on the crystal's structure and ground state.", "The crystal lies 91 meV per atom above another structure of this formula, one built by analogy with a form of NiPtF₆, in space group R-3."]}, "run_times": {"this_property": ["Our DFT code, r²SCAN+U single point with Bader charges (16 atoms, 196 k-points, spin-polarised): 21 s on 16 vCPUs (AMD EPYC)."]}}